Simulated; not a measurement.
{"series": "H₂O splitting across the bonds of amorphous HfAl₂O₅", "what_changes": "the bond", "about": "These values are gathered from the members' own records, and the series may have further members that aren't given here. A pair of members is compared in the methods that have both. The methods disagree on it if two put it in opposite orders, each by more than any stated margin, and it's otherwise too close to tell if one is within that margin. Signs are counted likewise. A percentage is null where the mean size is within the margin. Agreement between methods doesn't show that they're right.", "quantities": [{"quantity": "the lowest energy of reaction, in eV", "methods_and_checks": ["Plane-wave PAW DFT in VASP 6.6.1, at Γ, in periodic amorphous cells with no surface, which a learned potential quenched or annealed and DFT relaxed. The learned potential PET-MAD searched the bonds, and r²SCAN+rVV10 repeated a few. The other methods are single points at its structures. A molecule H–Y splits across a bond M–X, to give M–Y and X–H. It reacts, with no second one to help it, and energies have no zero-point term. A top is a path's highest saddle, and its barrier counts from the lowest minimum found before it, inside the film. A lowest value is among the few bonds that DFT repeated, and a typical one is a mean over about three near the potential's median. Energies over the free gas include the strain of making room in a cell of fixed volume, which a surface would spare, and which can outweigh the bonds' own energies in a dense film or for a large molecule. At a metal, Y usually ends among several cations, of which M is only one and needn't be the nearest, so a film's different bonds can give much the same products. In a silicate X may have no second Si, so that the reaction there cuts no bridge between two Si. These reactions missed our thin check against measurements: the lowest energies of reaction were about 1.1 eV (530%) too low, the measured ones lay between our lowest and typical ones, and one of three orders was wrong. In small molecules all four functionals put such tops about 0.2 eV (15%) under CCSD(T)'s, so their agreement doesn't bound the error. A typical value is also unsure by about 0.2 eV (11 to 27%), from the choice of bonds. In films with a metal, a harder search moved values by up to 0.4 eV (about half their size), and a large molecule's typical ones by far more."], "members": [{"member": "Al–O", "note": "M and X stay bonded.", "r²SCAN+rVV10": -1.3, "r²SCAN": -1.02, "rev-vdW-DF2": -1.04, "PBE0-D3(BJ)": -1.17}, {"member": "Hf–O", "r²SCAN+rVV10": -1.5, "r²SCAN": -1.2, "rev-vdW-DF2": -1.27, "PBE0-D3(BJ)": -1.35}], "agreement": {"margin": 0.1, "all methods": {"on_each_member's_sign": {"agree": 2, "disagree": 0}, "on_each_pair's_order": {"agree": 1, "disagree": 0}}, "r²SCAN against r²SCAN+rVV10": {"on_each_member's_sign": {"agree": 2, "disagree": 0}, "on_each_pair's_order": {"agree": 1, "disagree": 0}, "mean_difference": 0.29, "mean_absolute_difference_as_percent_of_the_mean_size": 20.7, "mean_absolute_difference_in_changes_between_members_as_percent_of_their_mean_size": 10.0}, "rev-vdW-DF2 against r²SCAN+rVV10": {"on_each_member's_sign": {"agree": 2, "disagree": 0}, "on_each_pair's_order": {"agree": 1, "disagree": 0}, "mean_difference": 0.245, "mean_absolute_difference_as_percent_of_the_mean_size": 17.5, "mean_absolute_difference_in_changes_between_members_as_percent_of_their_mean_size": 15.0}, "PBE0-D3(BJ) against r²SCAN+rVV10": {"on_each_member's_sign": {"agree": 2, "disagree": 0}, "on_each_pair's_order": {"agree": 1, "disagree": 0}, "mean_difference": 0.14, "mean_absolute_difference_as_percent_of_the_mean_size": 10.0, "mean_absolute_difference_in_changes_between_members_as_percent_of_their_mean_size": 10.0}}}, {"quantity": "a typical energy of reaction, in eV", "methods_and_checks": ["Plane-wave PAW DFT in VASP 6.6.1, at Γ, in periodic amorphous cells with no surface, which a learned potential quenched or annealed and DFT relaxed. The learned potential PET-MAD searched the bonds, and r²SCAN+rVV10 repeated a few. The other methods are single points at its structures. A molecule H–Y splits across a bond M–X, to give M–Y and X–H. It reacts, with no second one to help it, and energies have no zero-point term. A top is a path's highest saddle, and its barrier counts from the lowest minimum found before it, inside the film. A lowest value is among the few bonds that DFT repeated, and a typical one is a mean over about three near the potential's median. Energies over the free gas include the strain of making room in a cell of fixed volume, which a surface would spare, and which can outweigh the bonds' own energies in a dense film or for a large molecule. At a metal, Y usually ends among several cations, of which M is only one and needn't be the nearest, so a film's different bonds can give much the same products. In a silicate X may have no second Si, so that the reaction there cuts no bridge between two Si. These reactions missed our thin check against measurements: the lowest energies of reaction were about 1.1 eV (530%) too low, the measured ones lay between our lowest and typical ones, and one of three orders was wrong. In small molecules all four functionals put such tops about 0.2 eV (15%) under CCSD(T)'s, so their agreement doesn't bound the error. A typical value is also unsure by about 0.2 eV (11 to 27%), from the choice of bonds. In films with a metal, a harder search moved values by up to 0.4 eV (about half their size), and a large molecule's typical ones by far more."], "members": [{"member": "Al–O", "note": "It's over 3 bonds. The potential found a path of this reaction's own at only 13 of 24 random bonds. M and X stay bonded at 2 of them. A doubt at one of them: With the gas taken from the path's start, the film relaxes to a form 1.27 eV over its first, so energies over the bare film may be too high by as much, and the barrier off by as much.", "r²SCAN+rVV10": 0.38, "r²SCAN": 0.66, "rev-vdW-DF2": 0.55, "PBE0-D3(BJ)": 0.48}, {"member": "Hf–O", "note": "It's over 3 bonds. The potential found a path of this reaction's own at only 9 of 24 random bonds. M and X stay bonded at 2 of them.", "r²SCAN+rVV10": 0.01, "r²SCAN": 0.3, "rev-vdW-DF2": 0.2, "PBE0-D3(BJ)": 0.12}], "agreement": {"margin": 0.1, "all methods": {"on_each_member's_sign": {"agree": 1, "disagree": 0, "too_close_to_tell": 1}, "on_each_pair's_order": {"agree": 1, "disagree": 0}}, "r²SCAN against r²SCAN+rVV10": {"on_each_member's_sign": {"agree": 1, "disagree": 0, "too_close_to_tell": 1}, "on_each_pair's_order": {"agree": 1, "disagree": 0}, "mean_difference": 0.285, "mean_absolute_difference_as_percent_of_the_mean_size": 146.2, "mean_absolute_difference_in_changes_between_members_as_percent_of_their_mean_size": 2.7}, "rev-vdW-DF2 against r²SCAN+rVV10": {"on_each_member's_sign": {"agree": 1, "disagree": 0, "too_close_to_tell": 1}, "on_each_pair's_order": {"agree": 1, "disagree": 0}, "mean_difference": 0.18, "mean_absolute_difference_as_percent_of_the_mean_size": 92.3, "mean_absolute_difference_in_changes_between_members_as_percent_of_their_mean_size": 5.4}, "PBE0-D3(BJ) against r²SCAN+rVV10": {"on_each_member's_sign": {"agree": 1, "disagree": 0, "too_close_to_tell": 1}, "on_each_pair's_order": {"agree": 1, "disagree": 0}, "mean_difference": 0.105, "mean_absolute_difference_as_percent_of_the_mean_size": 53.8, "mean_absolute_difference_in_changes_between_members_as_percent_of_their_mean_size": 2.7}}}]}